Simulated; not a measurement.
{"series": "Hyperfine couplings: single H atoms in oxygen vacancies in amorphous In–Ga–Zn oxides in which Zn is 5/6 of the cations", "what_changes": "how much of the rest is Ga, in place of In, and the rate of cooling where the members' names differ in it", "about": "These values are gathered from the members' own records, and the series may have further members that aren't given here. A pair of members is compared in the methods that have both. The methods disagree on it if two put it in opposite orders, each by more than any stated margin, and it's otherwise too close to tell if one is within that margin. Signs are counted likewise. A percentage is null where the mean size is within the margin. Agreement between methods doesn't show that they're right.", "quantities": [{"quantity": "the mean over a film of the standard deviation of the whole ESR pattern at charge 0 (with one electron trapped on metals), in mT", "methods_and_checks": ["Plane-wave PAW DFT in VASP 6.6.1, with the potentials In_d, Ga_d_GW, Zn, O and H, at 450 eV, in a periodic amorphous cell of about 72 metal atoms, made self-consistent at the one k-point (¼, ¼, ¼). Each run begins with a rough one in PBEsol, which in a charged cell gives a BRMIX warning, as it starts from neutral atoms. Every run is a single point at a structure that r²SCAN relaxed in our DFT code, in a cell that a learned potential had quenched. A defect's structure is a minimum from a search about one site. It needn't be the lowest there, nor its charge the stable one. The cell has one defect for about 100 O, and a uniform background cancels any charge. Its O are matched to the perfect film's by the least movement, which also names any vacant site, and a distance from the defect is from the nearest of that site and its H. r²SCAN and LAK are meta-GGAs, and HSE06 is a screened hybrid. A hyperfine coupling, as ESR or ENDOR sees it, is between the cell's one unpaired electron and a nucleus, with the atoms at rest, scalar relativity and no spin–orbit coupling. It has an isotropic (Fermi contact) part and a dipolar one, and its principal values include both. The core's polarisation is included for O, and left out for the metals. The nuclear g-factors are 5.586 for ¹H, −0.758 for ¹⁷O, 1.231 for ¹¹⁵In, 1.344 for ⁶⁹Ga and 0.350 for ⁶⁷Zn, from PySCF's table. An atom's spin is that within its own sphere, so the atoms' spins add up to less than one, and H's small sphere holds only about 37% of a neutral H atom's. The spread is the share of the atoms over which the spin lies, by the participation ratio of their spins' sizes. The pattern's standard deviation is that in field of all the ESR lines together, resolved splittings included, from the couplings of all the cell's In, Ga and H, taken as those isotopes, over all directions, at a g of 2 and in a much greater field. It isn't one line's width, and where one nucleus gives most of it, ESR may see separate lines. In, Ga and Zn count as bonded to O within 2.65, 2.35 and 2.5 Å, and to H within 2.45, 2.2 and 2.25, and H to O within 1.3. Such a form is almost never the stable one, and many sites have none. Of about 2,100, 99% lay over the mean of the two neighbouring charges in HSE06, and a neutral H atom by 1.7 to 3.2 eV. In eight small radicals in r²SCAN, each element's largest principal values were on average within 3% of those of PySCF with all electrons. In another, whose spin lies in a p orbital of O, r²SCAN's isotropic part there was 50% too large, and HSE06's 4%. At a Zn with spin in its d shell, the core's term that is left out can exceed the isotropic coupling. In six defects' cells in r²SCAN, four k-points moved the largest isotropic coupling by at most 3%, though in three the gap closed, so a larger cell, which wasn't tried, might not hold the electron so. LAK's and HSE06's values are at r²SCAN's structure, and would differ at their own. No second code has repeated a film. Against the largest principal values at ten nuclei, of interstitial Zn in ZnSe, H in CaF₂, muonium in MgO and the radicals ZnH, GaO and InO, HSE06's median miss was 5%, with eight within 30%, which passes our bars of 15% and three quarters. r²SCAN's was 5%, and LAK's 6%. But the only Ga and In among them, in GaO and InO, were 46 and 68% too small in HSE06, 30 and 44% in r²SCAN, and 10 and 12% in LAK. We found no measured coupling of a vacancy, or in a film. Sites with no such form, which can be most of them, give no value. Two sites that lead to one form count once, and a quantity is over those that have it in all its methods. The methods share their atoms, so they can agree on a difference that is only the sample's scatter."], "members": [{"member": "In:Ga:Zn = 1:0:5, cooled at 30 K/ps", "note": "Over 9 values, with a standard error of about 75.0. In 6, the form is shallow in r²SCAN, and may ionise in a larger cell. In 1, the form is a separate and much higher structure. In 1, the form lies over another that a wider search found at its site. In 1, the form relaxes to another structure in HSE06.", "r²SCAN": 215.6, "LAK": 223.7, "HSE06": 237.7}, {"member": "In:Ga:Zn = 0:1:5, cooled at 30 K/ps", "note": "Over 25 values, with a standard error of about 8.8. In 15, the form is shallow in r²SCAN, and may ionise in a larger cell. In 9, the form lies over another that a wider search found at its site. In 2, the form relaxes to another structure in HSE06.", "r²SCAN": 39.8, "LAK": 41.9, "HSE06": 42.1}], "agreement": {"margin": 106.1, "all methods": {"on_each_member's_sign": {"agree": 1, "disagree": 0, "too_close_to_tell": 1}, "on_each_pair's_order": {"agree": 1, "disagree": 0}}, "LAK against r²SCAN": {"on_each_member's_sign": {"agree": 1, "disagree": 0, "too_close_to_tell": 1}, "on_each_pair's_order": {"agree": 1, "disagree": 0}, "mean_difference": 5.1, "mean_absolute_difference_as_percent_of_the_mean_size": 4.0, "mean_absolute_difference_in_changes_between_members_as_percent_of_their_mean_size": 3.4}, "HSE06 against r²SCAN": {"on_each_member's_sign": {"agree": 1, "disagree": 0, "too_close_to_tell": 1}, "on_each_pair's_order": {"agree": 1, "disagree": 0}, "mean_difference": 12.2, "mean_absolute_difference_as_percent_of_the_mean_size": 9.6, "mean_absolute_difference_in_changes_between_members_as_percent_of_their_mean_size": 11.3}}}, {"quantity": "the mean over a film of ¹H's isotropic coupling at an H that isn't a hydroxyl's at charge 0 (with one electron trapped on metals), in MHz", "methods_and_checks": ["Plane-wave PAW DFT in VASP 6.6.1, with the potentials In_d, Ga_d_GW, Zn, O and H, at 450 eV, in a periodic amorphous cell of about 72 metal atoms, made self-consistent at the one k-point (¼, ¼, ¼). Each run begins with a rough one in PBEsol, which in a charged cell gives a BRMIX warning, as it starts from neutral atoms. Every run is a single point at a structure that r²SCAN relaxed in our DFT code, in a cell that a learned potential had quenched. A defect's structure is a minimum from a search about one site. It needn't be the lowest there, nor its charge the stable one. The cell has one defect for about 100 O, and a uniform background cancels any charge. Its O are matched to the perfect film's by the least movement, which also names any vacant site, and a distance from the defect is from the nearest of that site and its H. r²SCAN and LAK are meta-GGAs, and HSE06 is a screened hybrid. A hyperfine coupling, as ESR or ENDOR sees it, is between the cell's one unpaired electron and a nucleus, with the atoms at rest, scalar relativity and no spin–orbit coupling. It has an isotropic (Fermi contact) part and a dipolar one, and its principal values include both. The core's polarisation is included for O, and left out for the metals. The nuclear g-factors are 5.586 for ¹H, −0.758 for ¹⁷O, 1.231 for ¹¹⁵In, 1.344 for ⁶⁹Ga and 0.350 for ⁶⁷Zn, from PySCF's table. An atom's spin is that within its own sphere, so the atoms' spins add up to less than one, and H's small sphere holds only about 37% of a neutral H atom's. The spread is the share of the atoms over which the spin lies, by the participation ratio of their spins' sizes. The pattern's standard deviation is that in field of all the ESR lines together, resolved splittings included, from the couplings of all the cell's In, Ga and H, taken as those isotopes, over all directions, at a g of 2 and in a much greater field. It isn't one line's width, and where one nucleus gives most of it, ESR may see separate lines. In, Ga and Zn count as bonded to O within 2.65, 2.35 and 2.5 Å, and to H within 2.45, 2.2 and 2.25, and H to O within 1.3. Such a form is almost never the stable one, and many sites have none. Of about 2,100, 99% lay over the mean of the two neighbouring charges in HSE06, and a neutral H atom by 1.7 to 3.2 eV. In eight small radicals in r²SCAN, each element's largest principal values were on average within 3% of those of PySCF with all electrons. In another, whose spin lies in a p orbital of O, r²SCAN's isotropic part there was 50% too large, and HSE06's 4%. At a Zn with spin in its d shell, the core's term that is left out can exceed the isotropic coupling. In six defects' cells in r²SCAN, four k-points moved the largest isotropic coupling by at most 3%, though in three the gap closed, so a larger cell, which wasn't tried, might not hold the electron so. LAK's and HSE06's values are at r²SCAN's structure, and would differ at their own. No second code has repeated a film. Against the largest principal values at ten nuclei, of interstitial Zn in ZnSe, H in CaF₂, muonium in MgO and the radicals ZnH, GaO and InO, HSE06's median miss was 5%, with eight within 30%, which passes our bars of 15% and three quarters. r²SCAN's was 5%, and LAK's 6%. But the only Ga and In among them, in GaO and InO, were 46 and 68% too small in HSE06, 30 and 44% in r²SCAN, and 10 and 12% in LAK. We found no measured coupling of a vacancy, or in a film. Sites with no such form, which can be most of them, give no value. Two sites that lead to one form count once, and a quantity is over those that have it in all its methods. The methods share their atoms, so they can agree on a difference that is only the sample's scatter."], "members": [{"member": "In:Ga:Zn = 1:0:5, cooled at 30 K/ps", "note": "Over 9 values, with a standard error of about 14. In 6, the form is shallow in r²SCAN, and may ionise in a larger cell. In 1, the form is a separate and much higher structure. In 1, the form lies over another that a wider search found at its site. In 1, the form relaxes to another structure in HSE06.", "r²SCAN": 65.0, "LAK": 59.0, "HSE06": 56.0}, {"member": "In:Ga:Zn = 0:1:5, cooled at 30 K/ps", "note": "Over 25 values, with a standard error of about 13. In 15, the form is shallow in r²SCAN, and may ionise in a larger cell. In 9, the form lies over another that a wider search found at its site. In 2, the form relaxes to another structure in HSE06.", "r²SCAN": 69.0, "LAK": 66.0, "HSE06": 63.0}], "agreement": {"margin": 20.0, "all methods": {"on_each_member's_sign": {"agree": 2, "disagree": 0}, "on_each_pair's_order": {"agree": 0, "disagree": 0, "too_close_to_tell": 1}}, "LAK against r²SCAN": {"on_each_member's_sign": {"agree": 2, "disagree": 0}, "on_each_pair's_order": {"agree": 0, "disagree": 0, "too_close_to_tell": 1}, "mean_difference": -4.5, "mean_absolute_difference_as_percent_of_the_mean_size": 6.7, "mean_absolute_difference_in_changes_between_members_as_percent_of_their_mean_size": null}, "HSE06 against r²SCAN": {"on_each_member's_sign": {"agree": 2, "disagree": 0}, "on_each_pair's_order": {"agree": 0, "disagree": 0, "too_close_to_tell": 1}, "mean_difference": -7.5, "mean_absolute_difference_as_percent_of_the_mean_size": 11.2, "mean_absolute_difference_in_changes_between_members_as_percent_of_their_mean_size": null}}}]}